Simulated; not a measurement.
{"formula": "Ba4Cr2NbS9", "space_group": "P321", "property": "refractive index and optical absorption", "method": {"name": "r²SCAN by independent particles, moved to HSE06's gap, without excitons, local fields, phonons or spin–orbit coupling", "program": "dft", "known_error": "We have no test on magnets, and in our tests on 54 other crystals with direct gaps over 1.2 eV, it missed the refractive index measured below the gap by 3% on average."}, "notes": ["HSE06 can open a false gap in a magnetic chalcogenide, pnictide or intermetallic compound of V, Cr, Fe, Co or Ni that is really a metal, or make a real gap far too wide: in one of our tests three times the measured one.", "The onsets share the error of HSE06's gap. In our tests on 44 magnetic insulators of 3d metals, HSE06 missed the measured gap, mostly an edge of absorption, by 0.7 eV on average, and was usually too wide.", "The remaining notes are on the crystal's structure and ground state.", "r²SCAN can choose the wrong magnetic order, or give one to a crystal that really has none."], "caution": "Some of these results are doubtful; see the notes after them.", "values": {"refractive_index_at_long_wavelengths": 2.53, "electronic_permittivity": 6.43, "refractive_index_at_589_nm": 2.82, "refractive_index_at_589_nm_by_polarisation": {"across c": 2.6, "along c": 3.25}, "birefringence_at_long_wavelengths": 0.306, "birefringence_at_589_nm": 0.654, "abbe_number": null, "onset_of_direct_absorption_at_1_per_μm_eV": 2.23, "onset_above_band_gap_eV": 0.88, "onset_of_direct_absorption_at_10_per_μm_eV": 3.13, "direct_absorption_at_589_nm_per_μm": 0.36, "efficiency_of_an_ideal_solar_cell_0.5_μm_thick_by_direct_absorption_percent": 14.4}, "structure": {"cell": {"a": 11.971, "c": 9.377}, "sites": [["Ba", "3e", 0.3782, 0, 0], ["Ba", "3f", 0.3168, 0, 0.5], ["Ba", "6g", 0.0444, 0.7072, 0.2433], ["Cr", "2c", 0, 0, 0.3336], ["Cr", "2d", "1/3", "2/3", 0.101], ["Cr", "2d", "1/3", "2/3", 0.4356], ["Nb", "1a", 0, 0, 0], ["Nb", "2d", "1/3", "2/3", 0.7554], ["S", "3f", 0.8444, 0, 0.5], ["S", "6g", 0.014, 0.1648, 0.8234], ["S", "6g", 0.1643, 0.5196, 0.2671], ["S", "6g", 0.188, 0.6889, 0.5878], ["S", "6g", 0.1872, 0.6877, 0.9416]], "relaxed_in": "r²SCAN", "starting_structure": "a guess, made by putting other elements into another crystal's structure, and relaxing or resizing it with learned potentials"}, "ground_state": {"method": "r²SCAN", "program": "dft", "energy_above_hull_meV_per_atom": 0, "magnetic_order": "ferrimagnetic", "kind_of_order_is_decided_in_this_method": false}, "notes_on_the_results": {"notes": ["Every transition is moved up by 0.83 eV, which makes the least direct gap 1.66 eV, as in HSE06. The band gap in HSE06 is 1.35 eV, and without phonons nothing is absorbed between the two.", "The transition across r²SCAN's least direct gap, at L, is forbidden or nearly so: its Kane energy 2|p|²/m is under 0.01 eV. The first transition at that point whose mean Kane energy is 1 eV or more lies 0.68 eV higher.", "Direct absorption that is under 1 per μm, but can still matter in a thick piece, begins at the least direct gap of 1.66 eV.", "Some polarisation reaches 1 per μm at 2.22 eV, and at 2.32 eV all of them do, a spread of 0.10 eV. By axis, it is first reached at 2.32 eV across c and 2.22 eV along c.", "Up to 9 eV, the mean ε₂, smoothed by 0.1 eV, has 5 peaks, of which the lowest in energy and the most prominent are 1.7 at 2.5 eV, 6.0 at 3.7 eV, 6.7 at 5.5 eV and 6.7 at 6.4 eV.", "Light of 589 nm lies above the direct gap, so the index there is the real part of a complex one, which we haven't tested and which can change fast with the wavelength. The mean index rises by 0.1291 from 656 to 486 nm, for an Abbe number of 14.1, which doesn't count, since the crystal absorbs at or near those wavelengths.", "The mean indices, the absorption, its onsets and the efficiency are from n and k averaged over the three principal polarisations, whose permittivities are the eigenvalues of the complex tensor. The electronic permittivity is the mean of those eigenvalues in the static limit, and so needn't be the mean index squared. At 589 nm the three polarisations have indices of 2.60, 2.60 and 3.25, and coefficients 4πk/λ of 0.28, 0.28 and 0.53 per μm. Where the polarisations differ much, a real film or powder can be far from their mean, depending on its grains' size and orientation.", "Sunlight (AM1.5G) offers 34.6 mA/cm² above the band gap of 1.35 eV, of which a film 500 nm thick on a mirror, with no reflection at its front, absorbs 15.1 by direct transitions. With only the radiative loss of a perfect absorber with that gap, a film's efficiency would be 14.4%. With so indirect a gap a real film also absorbs with a phonon's help, as silicon does, and could be far more efficient. That is as uncertain as the absorption near the edge.", "The shift exceeds the gap that it corrects, so the strength of the absorption near the edge is uncertain. Where that absorption is strong, the index is uncertain too, even at long wavelengths. In a magnet one shift for all transitions is crude, and those within an ion's own shell, which colour many such crystals, are missing.", "The remaining notes are on the crystal's structure and ground state.", "The magnetic order is undecided, since the lowest states are too close to rank with confidence.", "Without a U, the gap in r²SCAN of a compound with moments on an open d shell can be several times too narrow."]}, "run_times": {"this_property": ["HSE06 single point with band energies (48 atoms, 9 k-points, bands at 2 k-points, spin-polarised): 2.6 min on 32 vCPUs (AMD EPYC).", "r²SCAN single point with independent-particle optics (48 atoms, 48 k-points, 522 bands, k·p interpolation between the k-points, spin-polarised): 6.6 min on 16 vCPUs (AMD EPYC).", "r²SCAN single point with independent-particle optics (48 atoms, 48 k-points, 1 k-point for the optics, 175 empty bands, spin-polarised): 6.0 min on 16 vCPUs (AMD EPYC).", "Together these used 4.8 vCPU-hours."]}}